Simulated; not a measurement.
{"formula": "YRh3As2", "space_group": "C2/m", "property": "Bader charges", "method": {"name": "r²SCAN, with Bader's analysis of the density", "program": "our DFT code", "known_error": "In our tests on over 100 crystals, our DFT code's and VASP's mean charges of an element differed by 0.01 e in the median, and by about 0.3 e at most, in perchlorates, where our DFT code's match a calculation with all the electrons."}, "notes": ["Sites are numbered by element in the order of the structure's list, and are given only where an element's atoms differ by 0.05 e or more.", "A Bader charge is not an oxidation state: in a salt it's usually smaller, and in an alloy it also counts how the atoms share the space.", "Our own script averages the atoms' charges, and gives any maximum of the density on a bond between two like atoms of a non-metal or metalloid to those atoms.", "Electrons between the atoms, as in an electride, count as an atom's unless the density has a maximum there."], "values": {"mean_charges_e": {"Y": 1.8, "Rh": -0.41, "As": -0.29}, "charges_of_unlike_sites_e": {"Rh1": -0.37, "Rh2": -0.36, "Rh3": -0.39, "Rh4": -0.47, "Rh5": -0.43, "As1": -0.28, "As2": -0.16, "As3": -0.43}, "mean_basin_volumes_Å3": {"Y": 14.8, "Rh": 17.3, "As": 16.7}}, "structure": {"cell": {"a": 16.244, "b": 3.953, "c": 9.799, "beta": 107.36}, "sites": [["Y", "2a", 0, 0, 0], ["Y", "4i", 0.1564, 0, 0.6974], ["Rh", "2d", 0, 0.5, 0.5], ["Rh", "4i", 0.0407, 0, 0.3256], ["Rh", "4i", 0.2197, 0, 0.3926], ["Rh", "4i", 0.3207, 0, 0.0449], ["Rh", "4i", 0.3774, 0, 0.7971], ["As", "4i", 0.1956, 0, 0.1301], ["As", "4i", 0.3621, 0, 0.5449], ["As", "4i", 0.4597, 0, 0.2194]], "relaxed_in": "r²SCAN", "starting_structure": "a calculated one from the Alexandria database"}, "ground_state": {"method": "r²SCAN", "program": "our DFT code", "energy_above_hull_meV_per_atom": 1, "magnetic_order": "none"}, "run_times": {"this_property": ["Our DFT code, r²SCAN single point with Bader charges (18 atoms, 375 k-points): 50 s on 16 vCPUs (Intel Xeon)."]}}